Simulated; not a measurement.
{"formula": "TiSnO3", "space_group": "R-3", "property": "point defect", "of": {"defect": "Ti vacancy"}, "method": {"name": "HSE06 supercell at one k-point, with the atoms held where r²SCAN+rVV10 left them after a search in PBEsol, and corrected for its size", "program": "VASP 6.6.1, with our DFT code for the band gap and the permittivities, and pydefect 0.10.1 for the correction"}, "notes": ["Charges from +2 to −4 were calculated, in a supercell of 60 atoms whose images lie 10.1 Å apart. There, at one mean-value k-point, away from Γ, VASP relaxed 36 defect structures with PBEsol, and then, with r²SCAN+rVV10, the best at each charge that the defect held. A relaxation stops, often at its first step in the second functional, once it is predicted to gain under 4 meV more in the first or 8 meV in the second, and that gain is counted. One that runs out of steps may have up to 50 meV left. The size correction (after Kumagai and Oba) uses a static permittivity of 10 to 30 by axis.", "A shallow level's depth isn't the hybrid's own, since the model takes its mass and permittivity from the study in r²SCAN.", "The remaining notes are on the crystal's structure and ground state.", "The gap in r²SCAN+rVV10 is typically 20 to 30% too narrow, by our tests."], "caution": "Some of these results are doubtful; see the notes after them.", "structure": {"cell": {"a": 5.061, "c": 20.541}, "sites": [["Ti", "6c", 0, 0, 0.1701], ["Sn", "6c", 0, 0, 0.393], ["O", "18f", 0.0012, 0.3554, 0.5519]], "relaxed_in": "r²SCAN+rVV10", "starting_structure": "a calculated one from the Materials Project"}, "values": {"host_band_gap_eV": 1.89, "stable_charges": [0, -1, -2, -3, -4], "further_charges_may_be_stable": true, "transition_levels": [{"charges": "0/-1", "above_valence_band_eV": 0.01, "below_conduction_band_eV": 1.88, "kind": "shallow acceptor"}, {"charges": "-1/-2", "above_valence_band_eV": 0.06, "below_conduction_band_eV": 1.83, "kind": "shallow acceptor"}, {"charges": "-2/-3", "above_valence_band_eV": null, "below_conduction_band_eV": null}, {"charges": "-3/-4", "above_valence_band_eV": null, "below_conduction_band_eV": null}]}, "ground_state": {"method": "r²SCAN+rVV10", "program": "our DFT code", "energy_above_hull_meV_per_atom": 27, "magnetic_order": "none"}, "notes_on_the_results": {"notes": ["VASP then ran HSE06 on two of the defect's structures and on the perfect cell, with the atoms held. Those are the states that were stable in r²SCAN or might become so, and the hybrid hasn't tested any other charge. The valence-band top is the perfect cell's highest level, moved by r²SCAN's step from its k-point to the true top, and the gap of 1.9 eV is HSE06's by our DFT code. These values leave out spin–orbit coupling, which hardly changes the ground state's gap.", "A hybrid can put a charge's structures and spins in another order than r²SCAN+rVV10 does, and tends to favour bonds between anions. So any other one that r²SCAN+rVV10 had relaxed was to be repeated too, if by r²SCAN+rVV10's differences of energy it would come within 0.2 eV of being stable in HSE06, within 0.5 eV at a charge that HSE06 hadn't yet run, or within 0.8 eV where it has more such bonds than r²SCAN+rVV10's choice. None came so near.", "As the Fermi level rises through the gap, the defect's charge goes from 0 to −1, then −2, then −3, then −4. (0/−1) is shallow: no deeper state of its hole was found, and a hydrogen-like model with a calculated band mass of 0.44 free-electron masses binds it by roughly 0.014 eV. (−1/−2) is shallow: no deeper state of its hole was found, and a hydrogen-like model with a calculated band mass of 0.44 free-electron masses binds it by roughly 0.057 eV. No positive state was found to be stable in the gap.", "At a charge of −4, its 6 nearest O (at first 1.92 to 1.99 Å away) move about 0.15 Å outwards.", "In HSE06 some of the charge is in a band at a charge of −3, so that state is left out.", "At a charge of +2 at least one starting structure didn't settle, or rearranged the whole cell, and is left out. At a charge of −2 or above, the vacancy's holes can bond the anions around it in many ways. So further starting structures brought those anions together, or moved one towards the empty site. The most promising new structures, if any, were also relaxed in r²SCAN+rVV10, and count where it finds them clearly lower. A still lower one isn't ruled out.", "A state at a charge of −3 isn't counted, since some of the charge is in a band.", "The study in r²SCAN has these doubts, which the hybrid hasn't tested. With the Fermi level at the valence-band top, Sn on Ti's site and a distant vacancy of Sn together cost 2.6 eV less, so there this vacancy may turn into such a pair.", "Separate calculations, on this crystal or similar ones, suggest that, at a charge of 0, −1 or −2, the vacancy may have a lower structure than this search found, in which an atom of another element has left its own site for the empty one. So the values that this is estimated to change most aren't given, and others may be off by some tenths of an eV. The other values and notes are for the structures that were found, which may persist behind a barrier that wasn't calculated."], "on_the_method": {"known_error": "This sort of defect wasn't checked systematically, but donors' levels deeper than 0.1 eV were 0.3 eV from measured ones on average, and anion vacancies' 0.5 eV."}}, "run_times": {"this_property": ["Our DFT code, r²SCAN single point, 2 runs (10 atoms): 6 s (81 k-points) and 10 s (256 k-points) on 4 vCPUs (AMD EPYC).", "Our DFT code, r²SCAN single point with band energies, 3 runs (10 atoms, 81 k-points): from 8 s (bands at 33 k-points) to 10 s (bands at 69 k-points) on 4 vCPUs (AMD EPYC), summing to 26 s.", "Our DFT code, HSE06 single point with band energies (10 atoms, 108 k-points, bands at 2 k-points): 52 s on 16 vCPUs (Intel Xeon).", "Our DFT code, r²SCAN single point with band energies (10 atoms, 196 k-points, bands at 4 k-points): 5 s on 4 vCPUs (AMD EPYC 9R45).", "Our DFT code, r²SCAN DFPT Γ-point phonons, permittivity and Born charges with their ground state (10 atoms, 108 k-points, further k-points of its own for the field's response): 67 s on 4 vCPUs (Intel Xeon 6975P-C).", "pydefect, finite-size charge corrections, 30 runs: 1 to 3 s each on 4 vCPUs (AMD EPYC), summing to 60 s.", "Its runs, timed or not, include those on the perfect crystal, and the semilocal search for the defect's structures."]}}